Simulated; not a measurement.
{"formula": "ZnSb", "space_group": "Pbca", "property": "self-trapping of a carrier as a small polaron", "of": {"carrier": "hole"}, "method": {"name": "r²SCAN supercell at one k-point, searched from several distortions in PBEsol, with the carrier's self-interaction avoided by taking its energy from an orbital of the distorted, neutral cell and its forces from a run with a twentieth of it", "program": "VASP 6.6.1, with our DFT code for the permittivities", "known_error": "In 34 cases in oxides and halides, of which only three were free holes, it agreed with measurement on whether a carrier traps itself."}, "notes": ["A starting distortion around a single atom was calculated for Sb and Zn. The valence-band top is mixed with Zn's 3d levels, which r²SCAN puts too high. That favours a free hole, so a hole that would trap itself may have been missed.", "The values leave out spin–orbit coupling."], "caution": "Some of these results are doubtful; see the notes after them.", "structure": {"cell": {"a": 6.218, "b": 7.732, "c": 8.136}, "sites": [["Zn", "8c", 0.0366, 0.1041, 0.1267], ["Sb", "8c", 0.1416, 0.5832, 0.8913]], "relaxed_in": "r²SCAN", "starting_structure": "a measured one from the Crystallography Open Database"}, "values": {"trapping_energy_eV": 0.0}, "ground_state": {"method": "r²SCAN", "program": "our DFT code", "energy_above_hull_meV_per_atom": 1, "magnetic_order": "none"}, "notes_on_the_results": {"notes": ["The supercell has 48 atoms, and its images lie 9.9 Å apart. In that cell, at one mean-value k-point, away from Γ, VASP relaxed four starting distortions with PBEsol, in which none bound the hole, and then the likeliest of them with r²SCAN. In r²SCAN, at that k-point, the undistorted cell's highest filled orbital is 66% on Sb and 34% on Zn, counting only what lies within spheres about the atoms.", "No self-trapped hole was found. From the likeliest starting structure it spread too far to count as localised in both functionals, even when the forces that it exerts on the atoms were artificially increased. So the trapping energy is given as 0. A large polaron, wider than the cell, isn't ruled out.", "Another form of this crystal is 2 meV per atom lower, so this one may be unstable to a distortion that this supercell can't hold.", "The remaining notes are on the crystal's structure and ground state.", "In r²SCAN, a gap as narrow as this crystal's is often half the real one, or less."]}, "run_times": {"this_property": ["Our DFT code, r²SCAN single point (16 atoms, 24 k-points): 13 s on 4 vCPUs (AMD EPYC).", "Our DFT code, r²SCAN DFPT Γ-point phonons, permittivity and Born charges with their ground state (16 atoms, 96 k-points, 8×8×8 k-mesh for the density and further k-points of its own for the field's response): 6.2 min on 16 vCPUs (AMD EPYC)."]}}